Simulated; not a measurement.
{"material": "amorphous In₁₄Sb₁₀Te₇₆", "family": "infrared chalcogenide glasses", "design": {"base": "Te", "second": "In", "second_percent": 14, "third": "Sb", "third_percent": 10, "fourth": null, "fourth_percent": 0}, "nominal_atomic_percent": {"In": 14.0, "Sb": 10.0, "Te": 76.0}, "method": "A learned potential (a NEP) made 4 melts of about 100 atoms at 1400 K. The DFT code then cooled them on r²SCAN+rVV10's own forces, from 1200 to 300 K at 14 K/ps under 0.3 GPa, at Γ, with large-core PAW datasets, a cutoff of 300 eV, a smearing of 0.15 eV, steps of 12 fs and a loose convergence of the electrons. It then relaxed the atoms and the volume at 0 K, with its usual datasets. The load was chosen to bring six trial glasses near their measured densities when a learned potential cooled them. So fast a quench leaves more disorder than a real glass has, and the composition may really crystallise or unmix. The DFT code calculated the cells in r²SCAN+rVV10 at Γ, without spin. A cell counts as relaxed if no force is over 0.15 eV/Å. A learned potential proposes how the ions follow a strain or a field, and directions in which it slides are pinned. That can leave one cell's modulus a fifth too high. The moduli are Voigt's averages, an upper bound. Neighbours are counted within 0.4 Å of the sum of their covalent radii but not across four-membered rings, and their means are over the atoms. The mean bond length averages each kind of bond's median. The formation energy is from the elements' crystals, in the same build and at the same cutoff but on their own k-meshes, with no correction. The electrons' responses are plain r²SCAN's. ε∞ and the Born charges are by perturbation theory, on a shifted 2×2×2 mesh. The spectrum is the DFT code's, of independent electrons on a 2×2×2 mesh, with the empty bands raised by HSE06's shift. Tauc's line is fitted where α is 100,000 to 400,000 per cm. The index is at 1550 nm, from that spectrum alone. The index leaves out the defects' absorption, below the Tauc gap or under 0.25 eV in r²SCAN. From that cut up to the foot of the range of Tauc's fit, or to 0.2 eV above the cut if that is higher, ε₂ is capped by a curve of Tauc's form, (1 − cut/E)², which is scaled to meet the spectrum there, so that ε₂ falls to zero with no step. That shape is a choice. The index's standard error holds the cut and the cap still. A nearly gapless cell's index can be a fifth from the others'. In plain r²SCAN the mean gap of the cells is 0.73 eV at Γ, but 0.59 eV on the spectrum's mesh, so a gap at Γ can overstate a cell's band gap.", "check_against_measurements": "None of these values has been checked against measurements.", "density_g_per_cm3": {"mean": 5.684, "standard_error": 0.016, "cells": 4}, "youngs_modulus_gpa": null, "refractive_index": {"mean": 4.109, "standard_error": 0.033, "cells": 4}, "static_dielectric_constant": {"mean": 32.325, "standard_error": 1.957, "cells": 4}, "tauc_gap_ev": {"mean": 0.831, "standard_error": 0.03, "cells": 4}, "mean_coordination": {"mean": 2.695, "standard_error": 0.028, "cells": 4}, "mean_bond_length_angstrom": {"mean": 2.839, "standard_error": 0.002, "cells": 4}, "formation_energy_ev_per_atom": {"mean": -0.07, "standard_error": 0.002, "cells": 4}, "reuss_lower_bound_on_youngs_modulus_gpa": null, "neighbours": {"In": {"Te": {"number": 4.071, "median_distance_angstrom": 2.83}}, "Sb": {"Sb": {"number": 0.05, "median_distance_angstrom": 2.954}, "Te": {"number": 3.15, "median_distance_angstrom": 2.869}}, "Te": {"In": {"number": 0.75, "median_distance_angstrom": 2.83}, "Sb": {"number": 0.414, "median_distance_angstrom": 2.869}, "Te": {"number": 1.211, "median_distance_angstrom": 2.829}}}, "spectrum": {"note": "Near and below the gap it includes the defect states that so fast a quench leaves. There one cell's transition can dominate, and so coarse a mesh can exaggerate it.", "photon_energy_ev": [0.3, 0.8, 1.3, 1.8, 2.3, 2.8, 3.3, 3.8], "epsilon_2": [0.0, 0.061, 6.689, 14.027, 17.536, 17.297, 14.706, 11.639]}, "each_cells_hse06_gap_between_levels_at_gamma_ev": [0.954, 1.041, 0.974, 1.104], "hse06_shift_of_the_spectrum_ev": 0.321, "each_cells_refractive_index": [4.148, 4.128, 4.149, 4.01], "notes_on_the_results": {"why_null": "Values of youngs_modulus_gpa and reuss_lower_bound_on_youngs_modulus_gpa that aren't known to be sound are left out.", "remarks": ["HSE06's highest filled and lowest empty levels at Γ may be a defect's.", "HSE06's shift is how much further apart it puts the six levels on each side of the gap, on average, than r²SCAN does.", "Tauc's line is fitted to the cells' mean r²SCAN spectrum of independent electrons, raised by HSE06's shift, where α is 100,000 to 400,000 cm⁻¹.", "The cells that have a spectrum have a mean density of 5.684 g/cm³.", "The index depends on the place and the shape of its cut. With a linear ramp from 0.2 eV below the cut to 0.2 eV above it, in place of the cap, it would be 4.108."]}, "run_times": ["melt and quench on a learned NEP in LAMMPS, and an anneal on PET-MAD-S 1.6, of which only 4 hot melts are used here, 6 runs (100 atoms): 1,204 to 1,261 s each on 4 vCPUs (AMD EPYC).", "r²SCAN+rVV10 dynamics in the DFT code, for one of a quench's four stages, 16 runs (100 atoms): 165 to 247 s each on one H100.", "r²SCAN+rVV10 relaxation, 4 runs (100 atoms): 68 to 172 s each on 8 vCPUs (AMD EPYC).", "r²SCAN optical spectrum and HSE06 levels in the DFT code, 4 runs (100 atoms): 156 to 305 s each on 16 vCPUs (AMD EPYC, Intel Xeon).", "r²SCAN+rVV10 elastic constants in the DFT code, with the ions' moves proposed by the learned potential PET-MAD-S 1.6, 4 runs (100 atoms): 191 to 311 s each on 16 vCPUs (AMD EPYC).", "r²SCAN response to a field in the DFT code, 4 runs (100 atoms): 26 to 39 s each on one H100.", "r²SCAN+rVV10 force constants in the DFT code, along moves proposed by the learned potential PET-MAD-S 1.6, 4 runs (100 atoms): 116 to 214 s each on 16 vCPUs (AMD EPYC, Intel Xeon)."]}